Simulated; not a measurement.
{"formula": "Bi6GeSe10", "space_group": "R-3m", "property": "Seebeck coefficient against doping and temperature", "of": {"carriers": "holes"}, "method": {"name": "Boltzmann equation at a constant relaxation time, on HSE06's bands with spin–orbit coupling, as our own script fitted them to its levels and r²SCAN's", "program": "The DFT code and BoltzTraP2 26.3.1", "known_error": "In our tests on five undoped semimetals at 300 K, it had the wrong sign in two, and missed the measured coefficients by 8 to 79 μV/K, while it gave another, Fe₂VAl, a false gap of about 1 eV. In later tests with the DFT code on ScAs and WSi₂, whose bands overlap by over 1 eV, it had the right signs, and missed their small coefficients by up to 7 μV/K. In our tests on 16 doped crystals with gaps under 1 eV in r²SCAN, it missed 66 measured coefficients by 20 μV/K in the median, and nine in ten by under 70. Our checks add no k-points between the lines that a note describes, so a value can occasionally be off by several times what they show, above all where many bands cross near an edge, as in a supercell."}, "notes": ["The undoped values hang on the gap, and the coefficient above all on the assumption that electrons and holes have the same relaxation time. At 300 K they hold only for a perfect crystal, since a real one's defects can outnumber so few carriers.", "Each mass is that of one parabolic band with as many holes and the same conductivity or Seebeck coefficient. Those are of the holes alone, and count the undoped crystal's own among them.", "The values without an axis are for grains of all orientations side by side.", "While one sign of carrier conducts, the coefficient depends on how the relaxation time changes with energy, and not on its length. The second set of values has scattering in proportion to the density of states, which in doped crystals missed measurements by more, nearly always falling short, and sometimes had the wrong sign.", "The highest power factor is sought among the dopings of 10¹⁷ to 10²¹ per cm³ that give the coefficient the carriers' own sign, and leave the Fermi level within 0.5 eV of the gap.", "Doping only moves the Fermi level in the static crystal's bands, which is crude at 10²¹ per cm³. Phonon drag and polarons are left out, and whether the crystal can be so doped or so heated isn't calculated.", "The remaining notes are on the crystal's structure and ground state.", "The ground state's band edges weren't searched for again with spin–orbit coupling, so its gap with that may be too wide. The ground state's two gaps alone don't show whether spin–orbit coupling has inverted the bands.", "Without spin–orbit coupling, the gap in r²SCAN+rVV10 of a compound of Pb, Bi or Po can be far wider than the real one, as it is in PbTe and Bi₂Te₃.", "With spin–orbit coupling a gap in r²SCAN+rVV10 is usually too narrow, unless the bands are inverted, so it needn't be nearer the real one than the gap without."], "caution": "Some of these results are doubtful; see the notes after them.", "structure": {"cell": {"a": 4.123, "c": 97.744}, "sites": [["Ge", "3a", 0, 0, 0], ["Bi", "6c", 0, 0, 0.2367], ["Bi", "6c", 0, 0, 0.2974], ["Bi", "6c", 0, 0, 0.4697], ["Se", "6c", 0, 0, 0.0519], ["Se", "6c", 0, 0, 0.1165], ["Se", "6c", 0, 0, 0.181], ["Se", "6c", 0, 0, 0.3492], ["Se", "6c", 0, 0, 0.4139]], "relaxed_in": "r²SCAN+rVV10", "starting_structure": "a guess, made by putting other elements into a known structure and scaling its cell"}, "values": {"net_doping_per_cm3": [1e+18, 1e+19, 1e+20, 1e+21], "seebeck_coefficient_microvolt_per_K": {"300 K": [279, 124, 129, 39], "600 K": [14, 268, 198, 82], "900 K": [null, null, 248, 116]}, "seebeck_coefficient_with_scattering_by_density_of_states_microvolt_per_K": {"300 K": [200, 61, -40, 5], "600 K": [-115, 92, 7, -14], "900 K": [-122, -99, 30, -17]}, "seebeck_coefficient_by_axis_microvolt_per_K": {"a": {"300 K": [285, 126, 120, 40], "600 K": [5, 261, 191, 80], "900 K": [-79, 66, 241, 112]}, "c": {"300 K": [209, null, null, null], "600 K": [null, null, null, null], "900 K": [null, null, null, null]}}, "conductivity_over_relaxation_time_1e18_per_ohm_m_s": {"300 K": [0.11, 0.89, 5.2, 31], "600 K": [0.26, 0.64, 4.4, null], "900 K": [1.0, 0.94, 3.4, null]}, "conductivity_over_relaxation_time_by_axis_1e18_per_ohm_m_s": {"a": {"300 K": [0.16, 1.3, 7.0, 41], "600 K": [0.37, 0.89, 6.0, 35], "900 K": [1.4, 1.3, 4.6, 29]}, "c": {"300 K": [0.025, 0.096, null, null], "600 K": [null, null, null, null], "900 K": [null, null, null, null]}}, "undoped_seebeck_coefficient_microvolt_per_K": {"300 K": -118, "600 K": -91, "900 K": null}, "undoped_seebeck_coefficient_with_scattering_by_density_of_states_microvolt_per_K": {"300 K": -197, "600 K": -154, "900 K": -122}, "undoped_seebeck_coefficient_by_axis_microvolt_per_K": {"a": {"300 K": -121, "600 K": -100, "900 K": -92}, "c": {"300 K": -84, "600 K": null, "900 K": null}}, "undoped_conductivity_over_relaxation_time_1e18_per_ohm_m_s": {"300 K": 0.017, "600 K": 0.28, "900 K": 1.0}, "undoped_conductivity_over_relaxation_time_by_axis_1e18_per_ohm_m_s": {"a": {"300 K": 0.024, "600 K": 0.4, "900 K": 1.5}, "c": {"300 K": 0.0039, "600 K": null, "900 K": null}}, "undoped_carriers_of_each_sign_per_cm3": {"300 K": 5.3e+16, "600 K": 1.3e+18, "900 K": 6.8e+18}, "fermi_level_below_the_valence_band_top_eV": {"300 K": [-0.02, 0.06, 0.2, 0.35], "600 K": [-0.09, 0.0, 0.14, 0.33], "900 K": [-0.15, -0.1, 0.07, 0.29]}, "conductivity_mass_in_electron_masses": {"300 K": [0.25, 0.32, 0.54, 0.91], "600 K": [0.43, 0.47, 0.64, null], "900 K": [0.72, 0.73, 0.84, null]}, "seebeck_mass_in_electron_masses": {"300 K": [0.19, 0.22, 1.1, 1.3], "600 K": [0.44, 0.51, 1.0, 1.4], "900 K": [null, null, 1.1, 1.4]}, "highest_power_factor_over_relaxation_time_1e10_W_per_m_K2_s": {"300 K": 14, "600 K": null, "900 K": null}, "doping_at_that_power_factor_per_cm3": {"300 K": 3e+20, "600 K": null, "900 K": null}, "seebeck_coefficient_at_that_power_factor_microvolt_per_K": {"300 K": 107, "600 K": null, "900 K": null}, "gap_of_these_bands_eV": 0.18}, "ground_state": {"method": "r²SCAN+rVV10", "program": "dft", "energy_above_hull_meV_per_atom": 12, "magnetic_order": "none"}, "notes_on_the_results": {"notes": ["The bands are r²SCAN's, corrected by a fit to HSE06's own levels at 34 k-points. Near the edges the fit misses a point that is left out of it by about 3 meV, on average.", "The bands have a gap of 0.18 eV, against a gap of 0.08 eV in r²SCAN with spin–orbit coupling. HSE06 was made self-consistent on a thin k-mesh, which can widen a narrow gap by about 0.05 eV.", "The sums count the calculated bands' states within 1.2 eV of the band edges, with BoltzTraP2's limit on the Fermi function's argument (fd._FD_XMAX) set to 60. For the second set, our script finds the mean squared velocity at each energy in bins of 0.005 meV, on up to eight randomly shifted k-meshes.", "BoltzTraP2 interpolated the bands from 456 k-points that symmetry leaves distinct, and misses further points near the edges by about 2 meV. The crystal's lattice planes lie up to 32.6 Å apart, so each k-point near a band edge was put on a line of 16 across the zone, at right angles to those planes. As a check, the sums were repeated with lines of half as many, and with a Fourier series that is smoother from one line to the next, and on a coarser mesh of the interpolated bands, each time with other random shifts. That changes the given tables of Seebeck coefficients and conductivities by 5% or less, with a coefficient's size taken as at least 86 μV/K and at most 500. Any that it changes by over 5%, or doesn't give, is null, as is an axis's coefficient wherever its conductivity is. So is any mass or power factor that rests on one, or itself changes by over 10%, or whose best doping isn't settled.", "The undoped crystal's own electrons and holes change the coefficient by 10 μV/K or more up to 10¹⁹ per cm³ at 600 K and up to 10²⁰ at 900 K, and the second set's often at heavier doping and lower temperature too. Those values, of which some even have their sign reversed, hang on the gap, and on giving electrons and holes the same relaxation time."]}, "run_times": {"this_property": ["r²SCAN single point, 2 runs (17 atoms): 14 s (49 k-points) and 22 s (100 k-points) on 4 vCPUs (AMD EPYC).", "r²SCAN single point with band energies (17 atoms, 64 k-points, bands at 48 k-points): 14 s on 16 vCPUs (AMD EPYC).", "r²SCAN single point with band energies (17 atoms, 64 k-points, bands at 3 k-points): 16 s on 4 vCPUs (AMD EPYC).", "r²SCAN+SOC single point with band energies, 5 runs (17 atoms, 49 k-points): from 17 s (bands at 4 k-points) to 73 s (bands at 51 k-points) on 16 vCPUs (AMD EPYC), summing to 2.9 min.", "Gaussian-process model of a hybrid's correction to the bands, 3 runs: 1 to 2 s each on 4 vCPUs (Intel Xeon), summing to 4 s.", "HSE06+SOC single point with band energies, 5 runs (17 atoms, 16 k-points, bands at 6 k-points, light settings): 3.0 to 3.5 min each on 32 vCPUs, summing to 17 min.", "r²SCAN+SOC single point with band energies, 7 runs (17 atoms, 49 k-points): from 56 s (bands at 56 k-points) to 9.7 min (bands at 57 k-points) on 16 vCPUs (Intel Xeon), summing to 31 min.", "BoltzTraP2, band interpolation and Boltzmann transport, 4 runs (17 atoms, 11 bands): from 13 s (232 irreducible k-points) to 79 s (456 irreducible k-points) on 4 vCPUs (Intel Xeon), summing to 4.0 min.", "Together these used 18 vCPU-hours."]}}